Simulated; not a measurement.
{"formula": "YFe2Al2B", "space_group": "P4/mmm", "property": "orbital make-up of the electronic states", "method": {"name": "r²SCAN, with Löwdin's projections of the states", "program": "our DFT code", "known_error": "In our tests on 61 crystals, our DFT code and VASP agreed within 0.05 eV on a centre and 1 point on a share nine times in ten, but another choice of orbitals often changes a share by 10 to 60% of itself, and typically moves a centre by 0.1 eV, or by 0.3 for an early metal's d and 0.7 for a metal's p."}, "notes": ["Our DFT code projects the states on free atoms' orbitals, made orthogonal by Löwdin's method, and our own script averages over energy, so counts and shares are approximate.", "A shell's centre is the mean energy of the middle 80% of its filled states, over all its element's atoms, and its marks are the means around their 10% and 90% points. Its count includes its share of the bonds, so a formally empty shell has one too.", "Energies are from the Fermi level, and states are counted down to −12 eV, or −17 for Y 4d, Al 3p and B 2p. A shell may have gaps between its marks, so its centre is a mean and needn't be a level. Weight in a distant band can pull a mark far out, and the centre too.", "Densities of states are of both spins, and are converged to about 5%, except beside narrow peaks and in dips. Those at the Fermi level are averaged over about 0.1 eV, so beside a steep edge they take in its tail.", "The rest of the states lies in shells that aren't named, such as most elements' outer s, or in no orbital, as between the atoms. Most metals' empty p shells aren't projected on, so their neighbours' counts and shares take in part of that weight.", "The d shell of Y is wide enough to take in part of the neighbours' states, so its weight in the filled states and at the Fermi level can be too high.", "The remaining notes are on the crystal's structure and ground state.", "r²SCAN puts the magnetic metals Cr, Fe and Co too low in energy beside many of their compounds, so one that has been made can seem unstable, most of all where that element is among its competing phases.", "r²SCAN can give a metal moments that are too large, or that the real one lacks, and can choose the wrong order."], "caution": "The crystal's structure or ground state is in some doubt; see the notes after the results.", "values": {"filled_shells": {"Y 4d": {"electrons_per_atom": 2.2, "centre_eV": -2.28, "lower_mark_eV": -6.2, "upper_mark_eV": -0.3}, "Fe 3d": {"electrons_per_atom": 6.9, "centre_eV": -2.43, "lower_mark_eV": -4.4, "upper_mark_eV": -0.7}, "Al 3p": {"electrons_per_atom": 2.3, "centre_eV": -2.97, "lower_mark_eV": -6.9, "upper_mark_eV": -0.9}, "B 2p": {"electrons_per_atom": 2.6, "centre_eV": -3.43, "lower_mark_eV": -6.0, "upper_mark_eV": -1.4}}, "states_at_the_fermi_level_per_eV_per_atom": 0.49, "mean_states_per_eV_per_atom_in_ranges_from_the_fermi_level": {"−1.5 to 0 eV": 0.63, "−0.3 to 0 eV": 0.51, "0 to 0.3 eV": 0.41, "0 to 1.5 eV": 0.51}, "shares_at_the_fermi_level_percent": {"Fe 3d": 49, "Y 4d": 29, "Al 3p": 12, "B 2p": 3, "the rest": 7}, "states_at_the_fermi_level_per_eV_per_atom_of_its_element": {"Y 4d": 0.87, "Fe 3d": 0.72, "Al 3p": 0.18, "B 2p": 0.085}}, "structure": {"cell": {"a": 4.001, "c": 5.499}, "sites": [["Y", "1a", 0, 0, 0], ["Fe", "2e", 0, 0.5, 0.5], ["Al", "2h", 0.5, 0.5, 0.2397], ["B", "1b", 0, 0, 0.5]], "relaxed_in": "r²SCAN", "starting_structure": "a calculated one, made by putting other elements into a structure from the Materials Project or the Crystallography Open Database and relaxing it with the learned potential PET-OMat"}, "ground_state": {"method": "r²SCAN", "program": "our DFT code", "energy_above_hull_meV_per_atom": 79, "magnetic_order": "antiferromagnetic"}, "notes_on_the_results": {"notes": ["Within 1.5 eV of the Fermi level the density of states, per eV and atom and averaged over about 0.1 eV, is highest (0.92) at the lower end of that range. Within 1.5 eV of the Fermi level it is lowest (0.35) at +0.30 eV.", "The remaining notes are on the crystal's structure and ground state.", "In its magnetic order, a distortion strains the crystal by up to 1.0%, which is averaged out in the structure that is given."]}, "run_times": {"this_property": ["Our DFT code, r²SCAN single point with density of states (12 atoms, 294 k-points, 12×12×12 k-mesh for the density of states, spin-polarised): 81 s on 16 vCPUs (AMD EPYC)."]}}